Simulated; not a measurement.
{"formula": "Y3NiGa2", "space_group": "Pnma", "property": "electric field gradients and quadrupole couplings", "method": {"name": "r²SCAN", "program": "our DFT code", "known_error": "In our tests on 74 crystals, none a known magnet or with a U, 83 quadrupole couplings lay typically 10% from the measured ones, but small ones can be far off, and in four salts with nearly degenerate d orbitals Fe's Mössbauer splittings were mostly 1.6 to 3 times too large."}, "notes": ["The gradients are for atoms at rest. Vzz is the tensor's principal value of largest size. A coupling is the size of eQVzz/h, for the isotope's tabulated quadrupole moment Q (Stone, IAEA, INDC(NDS)-0833, 2021). A site's number counts its element's sites in the structure's order.", "The gradient at Ni is less sure than the known error says. In our repeats of gradients over 0.3 × 10²¹ V/m² that passed our other checks, our DFT code's and VASP's sizes differed by over a quarter at 17 of 48 sites of Ni and 12 of 44 of Ir, against 4% of all others.", "The gradients are those of the magnetic state, whose order, uneven filling of the orbitals or slight distortion can give a site a gradient or an asymmetry that the structure's symmetry forbids. Where it makes a site's atoms differ, the largest is given. An NQR line leaves out the hyperfine field of that order, which would split it."], "caution": "Some of these results are doubtful; see the notes after them.", "values": {"sites": {"Y1": {"Vzz_1e21_V_per_m2": -3.38, "asymmetry": 0.51}, "Y2": {"Vzz_1e21_V_per_m2": -5.06, "asymmetry": 0.24}, "Y3": {"Vzz_1e21_V_per_m2": 5.8, "asymmetry": 0.05}, "Ni": {"Vzz_1e21_V_per_m2": 7.68, "asymmetry": 0.27, "isotope": "61Ni", "quadrupole_coupling_size_MHz": 30.1, "highest_NQR_line_MHz": 15.2}, "Ga1": {"Vzz_1e21_V_per_m2": -4.02, "asymmetry": 0.23, "Vzz_axis": "at 23° to its shortest bond (to Ni)", "isotope": "69Ga", "quadrupole_coupling_size_MHz": 16.6, "highest_NQR_line_MHz": 8.39}, "Ga2": {"Vzz_1e21_V_per_m2": 8.0, "asymmetry": 0.02, "Vzz_axis": "at 88° to its shortest bond (to Ni)", "isotope": "69Ga", "quadrupole_coupling_size_MHz": 33.1, "highest_NQR_line_MHz": 16.5}}}, "structure": {"cell": {"a": 11.619, "b": 4.243, "c": 11.119}, "sites": [["Y", "4c", 0.0515, 0.25, 0.1313], ["Y", "4c", 0.2231, 0.25, 0.806], ["Y", "4c", 0.3822, 0.25, 0.0622], ["Ni", "4c", 0.1242, 0.25, 0.3797], ["Ga", "4c", 0.3051, 0.25, 0.5038], ["Ga", "4c", 0.4795, 0.25, 0.8135]], "relaxed_in": "r²SCAN", "starting_structure": "a calculated one from the Alexandria database"}, "ground_state": {"method": "r²SCAN", "program": "our DFT code", "energy_above_hull_meV_per_atom": 23, "magnetic_order": "ferrimagnetic", "kind_of_order_is_decided_in_this_method": false}, "notes_on_the_results": {"notes": ["By Löwdin's projections, Ga1's p orbital along the axis of Vzz holds 0.95 electrons, and the two across it 0.90 each on average; Ga2's p orbital along the axis of Vzz holds 0.82 electrons, and the two across it 0.98 each on average. These counts move charge from anions to cations, so they compare only between sites with like neighbours, and to about 0.03 electron. In our tests an imbalance of under 0.2 electron followed the gradient poorly.", "At Y1, Y2, Y3 and Ni, a coarser mesh of k-points may change the gradient by up to a quarter, or by 0.04 × 10²¹ V/m² where it is small.", "The remaining notes are on the crystal's structure and ground state.", "The magnetic order is undecided, since a rougher run with opposed spins, which are slight within the atomic spheres, ended near or below parallel spins and wasn't followed up. DFT often gives a metal weak moments that the real one lacks, so this one's may not be real."]}, "run_times": {"this_property": ["Our DFT code, r²SCAN single point with electric field gradients, 2 runs (24 atoms, spin-polarised): 3.6 min (162 k-points) and 6.7 min (352 k-points) on 16 vCPUs (Intel Xeon).", "Our DFT code, r²SCAN single point (24 atoms, 162 k-points, spin-polarised): 2.8 min on 16 vCPUs (Intel Xeon).", "Together these used 3.5 vCPU-hours."]}}